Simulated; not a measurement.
{"formula": "Al(SH)Se", "space_group": "Cm", "property": "refractive index and optical absorption", "method": {"name": "r²SCAN+rVV10 by independent particles, moved to HSE06's gap, without excitons, local fields, phonons or spin–orbit coupling", "program": "dft", "known_error": "In our tests on 54 crystals with direct gaps over 1.2 eV, it missed the refractive index measured below the gap by 3% on average, while Abbe numbers were about a quarter too high, and absorption near the edge was often only half the measured."}, "notes": ["Local fields would lower the index and the absorption most for light polarised perpendicular to its layers. In our tests on four layered semiconductors, that index less the one within the layers was 0.2 to 0.6 too high, so a large birefringence may be half the real one, and a small one many times too small or of the wrong sign.", "The onsets share the error of HSE06's gap. In our tests on 150 semiconductors to which it gave 1 to 4 eV, HSE06 missed the measured gap by 0.3 eV on average, and was up to about 1 eV too narrow in ionic ones.", "The remaining notes are on the crystal's structure and ground state.", "The gap in r²SCAN+rVV10 is typically 20 to 30% too narrow, by our tests."], "values": {"refractive_index_at_long_wavelengths": 2.14, "electronic_permittivity": 4.56, "refractive_index_at_589_nm": 2.21, "refractive_index_at_589_nm_by_polarisation": {"at 14° from c": 2.15, "along b": 2.23, "at 11° from a": 2.25}, "birefringence_at_long_wavelengths": 0.084, "birefringence_at_589_nm": 0.091, "abbe_number": 21, "onset_of_direct_absorption_at_1_per_μm_eV": 4.01, "onset_above_band_gap_eV": 0.91, "onset_of_direct_absorption_at_10_per_μm_eV": 4.91, "direct_absorption_at_589_nm_per_μm": 0, "efficiency_of_an_ideal_solar_cell_0.5_μm_thick_by_direct_absorption_percent": 0.9}, "structure": {"cell": {"a": 6.553, "b": 3.809, "c": 6.486, "beta": 92.42}, "sites": [["Al", "2a", 0, 0, 0], ["H", "2a", 0.188, 0, 0.3685], ["Se", "2a", 0.6607, 0, 0.8341], ["S", "2a", 0.9827, 0, 0.3363]], "relaxed_in": "r²SCAN+rVV10", "starting_structure": "a calculated one from the Alexandria database"}, "ground_state": {"method": "r²SCAN+rVV10", "program": "dft", "energy_above_hull_meV_per_atom": 31, "magnetic_order": "none"}, "notes_on_the_results": {"notes": ["Every transition is moved up by 0.52 eV, which makes the least direct gap 3.11 eV, as in HSE06. That is also its band gap, to within 0.02 eV.", "The transition across r²SCAN+rVV10's least direct gap, at Γ, is weak: its Kane energy 2|p|²/m is 0.43 eV, as a mean over polarisations. The first transition at that point whose mean Kane energy is 1 eV or more lies 1.17 eV higher.", "Direct absorption that is under 1 per μm, but can still matter in a thick piece, begins at the least direct gap of 3.11 eV.", "Some polarisation reaches 1 per μm at 3.63 eV, and at 4.71 eV all of them do, a spread of 1.08 eV. The first polarisation lies along b and the last nearly perpendicular to the bc plane, 90° apart.", "Up to 10 eV, the mean ε₂, smoothed by 0.1 eV, has peaks of 11 at 6.3 eV and 8.4 at 7.9 eV.", "Sunlight (AM1.5G) offers 1.3 mA/cm² above the band gap of 3.10 eV, of which a film 500 nm thick on a mirror, with no reflection at its front, absorbs 0.4. With only the radiative loss of a perfect absorber with that gap, a film's efficiency would be 0.9%."]}, "run_times": {"this_property": ["HSE06 single point with band energies (4 atoms, 108 k-points, bands at 5 k-points): 8 s on 16 vCPUs (Intel Xeon).", "r²SCAN+rVV10 single point with independent-particle optics (4 atoms, 180 k-points, 30 bands, k·p interpolation between the k-points): 32 s on 4 vCPUs (Intel Xeon).", "r²SCAN+rVV10 single point with independent-particle optics (4 atoms, 180 k-points, 1 k-point for the optics, 9 empty bands): 14 s on 4 vCPUs (Intel Xeon).", "Together these used 5.2 vCPU-minutes."]}}